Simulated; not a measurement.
{"formula": "PtS4F", "space_group": "P-1", "property": "electric field gradients and quadrupole couplings", "method": {"name": "r²SCAN+rVV10", "program": "dft", "known_error": "In our tests on 74 crystals, 83 quadrupole couplings of various elements lay typically 10% from the measured ones, and within 25% four times in five, though small ones can be far off."}, "notes": ["The gradients are for atoms at rest. Vzz is the tensor's principal value of largest size. A coupling is the size of eQVzz/h, for the isotope's tabulated quadrupole moment Q (Stone, IAEA, INDC(NDS)-0833, 2021). A site's number counts its element's sites in the structure's order.", "Spin–orbit coupling is left out, which can move the gradients at and beside Pt. In our tests it moved some heavy elements' by next to nothing, and Bi's in Bi₂Se₃ by over half.", "The remaining notes are on the crystal's structure and ground state.", "In our tests on compounds of Rh, Ir, Pd, Pt or Au with oxygen or a halogen, the gap in r²SCAN+rVV10 was typically 30 to 50% narrower than HSE06's, which may itself be too wide."], "caution": "Some of these results are doubtful; see the notes after them.", "values": {"sites": {"Pt1": {"Vzz_1e21_V_per_m2": null}, "Pt2": {"Vzz_1e21_V_per_m2": null}, "S1": {"Vzz_1e21_V_per_m2": 18.1, "asymmetry": 0.79, "Vzz_axis": "towards a neighbouring S", "isotope": "33S", "quadrupole_coupling_size_MHz": 30.4, "highest_NQR_line_MHz": 16.7}, "S2": {"Vzz_1e21_V_per_m2": -20.4, "asymmetry": 0.65, "Vzz_axis": "at 86° to its shortest bond (to S)", "isotope": "33S", "quadrupole_coupling_size_MHz": 34.3, "highest_NQR_line_MHz": 18.3}, "S3": {"Vzz_1e21_V_per_m2": -32.5, "asymmetry": 0.88, "Vzz_axis": "at 90° to its shortest bond (to F)", "isotope": "33S", "quadrupole_coupling_size_MHz": 54.5, "highest_NQR_line_MHz": 30.6}, "S4": {"Vzz_1e21_V_per_m2": 18.2, "asymmetry": 0.79, "Vzz_axis": "towards a neighbouring S", "isotope": "33S", "quadrupole_coupling_size_MHz": 30.5, "highest_NQR_line_MHz": 16.8}, "F": {"Vzz_1e21_V_per_m2": 25.4, "asymmetry": 0.13}}}, "structure": {"cell": {"a": 5.409, "b": 5.529, "c": 9.307, "alpha": 106.23, "beta": 103.36, "gamma": 90.81}, "sites": [["Pt", "1a", 0, 0, 0], ["Pt", "1e", 0.5, 0.5, 0], ["S", "2i", 0.0752, 0.3518, 0.9261], ["S", "2i", 0.1735, 0.143, 0.5576], ["S", "2i", 0.3179, 0.1924, 0.3957], ["S", "2i", 0.3632, 0.851, 0.9258], ["F", "2i", 0.1702, 0.4228, 0.339]], "relaxed_in": "r²SCAN+rVV10", "starting_structure": "a calculated one from the Alexandria database"}, "ground_state": {"method": "r²SCAN+rVV10", "program": "dft", "energy_above_hull_meV_per_atom": 142, "magnetic_order": "none"}, "notes_on_the_results": {"notes": ["In 10²¹ V/m², Vzz comes out as +14.3 (asymmetry 0.58) at Pt1 and +16.6 (asymmetry 0.22) at Pt2. That isn't given as a value, since it's what is left of large parts that cancel, on which our codes have disagreed.", "By Löwdin's projections, S2's p orbital along the axis of Vzz holds 1.72 electrons, and the two across it 1.18 each on average; S3's p orbital along the axis of Vzz holds 1.77 electrons, and the two across it 0.96 each on average; S4's p orbital along the axis of Vzz holds 1.09 electrons, and the two across it 1.58 each on average. These counts move charge from anions to cations, so they compare only between sites with like neighbours, and to about 0.03 electron. In our tests such counts followed large changes of a gradient, but not always those of about 10%.", "Where the asymmetry is near 1, Vzz's sign and axis say little."]}, "run_times": {"this_property": ["r²SCAN+rVV10 single point with electric field gradients (12 atoms, 168 k-points): 16 s on 16 vCPUs (AMD EPYC).", "r²SCAN+rVV10 single point (12 atoms, 168 k-points): 19 s on 16 vCPUs (AMD EPYC).", "Together these used 9.3 vCPU-minutes."]}}